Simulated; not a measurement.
{"formula": "Ca2MgPd2", "space_group": "C2/c", "property": "relaxed structure and formation energy", "method": {"name": "r²SCAN", "program": "dft", "known_error": "On alloys and other crystals with few anions or none in our tests, it missed measured formation enthalpies by 0.05 eV per atom and volumes by 1.5% on average. Its competing phases and elements may have used any of our builds. Put on one zero, their energies agreed within 0.13 meV per atom in nine of ten, but about one magnetic run in fifty ended in another state."}, "notes": ["A learned potential took the relaxation's first steps, and DFT finished it. No distortion of lower symmetry was looked for, except any that an order of spins or orbitals brings, so the crystal may be unstable against one.", "The hull is built from a list of measured and predicted phases of these elements, in the same method. Most of those were relaxed by a learned potential and then loosely by DFT, which in a few left the potential's cell as it was.", "In our tests the cohesive energies of 22 transition metals missed by 0.4 eV per atom on average, and a compound carries its elements' errors in proportion.", "The states at the Fermi level are averaged over about 0.1 eV.", "The formation energy is relative to fcc Ca, hcp Mg and fcc Pd (ferromagnetic in r²SCAN, unlike the real metal; the moments lower that metal by about 10 meV per Pd atom)."], "structure": {"cell": {"a": 10.21, "b": 5.753, "c": 8.004, "beta": 103.75}, "sites": [["Ca", "8f", 0.1496, 0.1396, 0.1484], ["Mg", "4e", 0, 0.6228, 0.25], ["Pd", "8f", 0.1338, 0.361, 0.5051]], "relaxed_in": "r²SCAN", "before_relaxation": {"source": "a calculated one from the Alexandria database", "space_group": "C2/c", "cell": {"a": 10.265, "b": 5.743, "c": 8.112, "beta": 104.41}, "sites": [["Ca", "8f", 0.1495, 0.1411, 0.1489], ["Mg", "4e", 0, 0.6287, 0.25], ["Pd", "8f", 0.133, 0.3612, 0.5055]]}}, "values": {"formation_energy_eV_per_atom": -0.649, "energy_above_hull_meV_per_atom": 9, "cohesive_energy_eV_per_atom": 3.46, "band_gap_eV": 0.0, "states_at_fermi_level_per_eV_per_atom": 0.43, "unenhanced_sommerfeld_coefficient_mJ_per_K2_per_mol_of_atoms": 1.02, "density_g_per_cm3": 4.62, "volume_Å3_per_atom": 22.83, "magnetic_order": "none", "dimensions_of_bonding": 3, "is_polar": false, "nearest_neighbours_Å": {"Mg–Pd": 2.64, "Ca–Pd": 3.08}, "neighbours": {"Ca": "6 Pd at 3.08 to 3.20 Å, 4 Mg at 3.36 to 3.52 Å and 5 Ca at 3.68 to 3.79 Å", "Mg": "4 Pd at 2.64 Å and 8 Ca at 3.36 to 3.52 Å [distorted icosahedron]", "Pd": "2 Mg at 2.64 Å, 2 Pd at 2.71 and 3.15 Å and 6 Ca at 3.08 to 3.20 Å"}, "lowest_mixture_of_other_formulas": [{"formula": "Ca3MgPd3", "space_group": "Cmcm", "share_of_atoms": 0.7, "formation_energy_eV_per_atom": -0.665, "structure_is_from": "Alexandria"}, {"formula": "CaMgPd", "space_group": "Pnma", "share_of_atoms": 0.3, "formation_energy_eV_per_atom": -0.6, "structure_is_from": "the Materials Project"}], "energy_above_that_mixture_meV_per_atom": -4}, "notes_on_the_results": {"notes": ["The crystal lies 9 meV per atom above another structure of this formula, one from the Materials Project in space group Immm. That structure has a formation energy of −0.658 eV per atom and 22.6 Å³ per atom, and is listed with 5 atoms in its primitive cell. On its own mesh of k-points, that structure's gap is zero in r²SCAN. The Materials Project or the COD lists a sample in that space group.", "No lower state came from starting with parallel or opposed spins."]}, "run_times": {"relaxation_and_ground_state": ["The learned potential PET-MAD, first guess at the structure, which DFT may not use (10 atoms): 13 s on 4 vCPUs (AMD EPYC).", "r²SCAN single point, 2 runs (10 atoms): 14 s (144 k-points, light settings) and 18 s (48 k-points, spin-polarised) on 4 vCPUs (AMD EPYC).", "r²SCAN single point, 9 runs: from 9 s (10 atoms, 144 k-points, spin-polarised, light settings) to 20 s (20 atoms, 72 k-points, spin-polarised, light settings) on 16 vCPUs (AMD EPYC), summing to 2.0 min.", "r²SCAN relaxation (10 atoms, 192 k-points, 4 steps): 14 s on 16 vCPUs (AMD EPYC).", "r²SCAN single point with band energies (10 atoms, 200 k-points, bands at 297 k-points): 20 s on 16 vCPUs (AMD EPYC).", "Together these used 44 vCPU-minutes."]}}